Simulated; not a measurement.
{"formula": "PtSi64", "space_group": "R-3m", "property": "relaxed structure and formation energy", "method": {"name": "r²SCAN", "program": "dft", "known_error": "On alloys and other crystals with few anions or none in our tests, it missed measured formation enthalpies by 0.05 eV per atom and volumes by 1.5% on average. Its competing phases and elements may have used any of our builds. Put on one zero, their energies agreed within 0.13 meV per atom in nine of ten, but about one magnetic run in fifty ended in another state."}, "notes": ["A learned potential took the relaxation's first steps, and DFT finished it. No distortion of lower symmetry was looked for, except any that an order of spins or orbitals brings, so the crystal may be unstable against one.", "The values with spin–orbit coupling rest on a further run, with no atom moved. All the others leave it out.", "The hull is built from a list of measured and predicted phases of these elements, in the same method. Most of those were relaxed by a learned potential and then loosely by DFT, which in a few left the potential's cell as it was.", "In our tests the cohesive energies of 22 transition metals missed by 0.4 eV per atom on average, and a compound carries its elements' errors in proportion.", "A label such as Si1 counts that element's sites, in the structure's order.", "The formation energy is relative to fcc Pt and diamond Si.", "Our list of phases has no other structure of this formula, so none was compared.", "In an intermetallic compound, boride, carbide or silicide of a transition metal, the gap in r²SCAN can be too wide as well as too narrow."], "caution": "Some of these results are doubtful; see the notes after them.", "values": {"formation_energy_eV_per_atom": 0.017, "energy_above_hull_meV_per_atom": 38, "cohesive_energy_eV_per_atom": 4.67, "band_gap_eV": 0.52, "density_g_per_cm3": 2.54, "volume_Å3_per_atom": 20.07, "magnetic_order": "none", "formation_energy_with_spin_orbit_eV_per_atom": 0.018, "band_gap_with_spin_orbit_eV": 0.5, "dimensions_of_bonding": 3, "is_polar": false, "nearest_neighbours_Å": {"Si–Si": 2.32, "Pt–Si": 2.4}, "neighbours": {"Pt": "6 Si at 2.40 Å", "Si1, Si2, Si3, Si4, Si5, Si8, Si9 and Si10": "4 Si at 2.35 to 2.38 Å [tetrahedron]", "Si6": "4 Si (1 at 2.32, 1 at 2.35 and 2 at 2.51 Å) and 1 Pt at 2.40 Å", "Si7": "4 Si (1 at 2.32, 1 at 2.35 and 2 at 2.36 Å) [tetrahedron]"}, "lowest_mixture_of_other_formulas": [{"formula": "Si", "share_of_atoms": 0.969}, {"formula": "PtSi", "space_group": "Pnma", "share_of_atoms": 0.031, "formation_energy_eV_per_atom": -0.69, "structure_is_from": "the Materials Project"}], "energy_above_that_mixture_meV_per_atom": 38}, "structure": {"cell": {"a": 15.456, "c": 18.919}, "sites": [["Pt", "3a", 0, 0, 0], ["Si", "6c", 0, 0, 0.1847], ["Si", "6c", 0, 0, 0.3102], ["Si", "18h", 0.0829, 0.9171, 0.3534], ["Si", "18h", 0.0829, 0.9171, 0.4784], ["Si", "18h", 0.0846, 0.9154, 0.8534], ["Si", "18h", 0.0884, 0.9116, 0.9777], ["Si", "18h", 0.1648, 0.8352, 0.6425], ["Si", "18h", 0.1666, 0.8334, 0.5182], ["Si", "36i", 0.0002, 0.2499, 0.3133], ["Si", "36i", 0.0005, 0.2507, 0.8113]], "relaxed_in": "r²SCAN", "before_relaxation": {"source": "a calculated one from the Open Quantum Materials Database", "space_group": "R-3m", "cell": {"a": 15.515, "c": 18.994}, "sites": [["Pt", "3a", 0, 0, 0], ["Si", "6c", 0, 0, 0.184], ["Si", "6c", 0, 0, 0.3096], ["Si", "18h", 0.0828, 0.9172, 0.3532], ["Si", "18h", 0.0828, 0.9172, 0.4781], ["Si", "18h", 0.0847, 0.9153, 0.8536], ["Si", "18h", 0.0888, 0.9112, 0.9778], ["Si", "18h", 0.1646, 0.8354, 0.6418], ["Si", "18h", 0.1666, 0.8334, 0.5175], ["Si", "36i", 0, 0.2498, 0.3134], ["Si", "36i", 0.0007, 0.2508, 0.8112]]}}, "notes_on_the_results": {"notes": ["No moments survive from a start with parallel spins.", "Whether the band gap is direct is left open, since the calculated cell is nearly 32 copies of a smaller one, whose bands it folds together."]}, "run_times": {"relaxation_and_ground_state": ["The learned potential PET-MAD, first guess at the structure, which DFT may not use (65 atoms): 16 s on 4 vCPUs (AMD EPYC).", "r²SCAN single point (65 atoms, 3×3×3 k-mesh, spin-polarised): 14 s on 16 vCPUs (AMD EPYC).", "r²SCAN single point, 3 runs (65 atoms): from 21 s (3×3×3 k-mesh) to 46 s (32 k-points, spin-polarised) on 4 vCPUs (AMD EPYC), summing to 1.9 min.", "r²SCAN relaxation (65 atoms, 3×3×3 k-mesh, 5 steps): 17 s on 16 vCPUs (AMD EPYC).", "r²SCAN single point with band energies, 5 runs (65 atoms, 3×3×3 k-mesh): from 13 s (bands at 4 k-points) to 32 s (bands at 27 k-points) on 16 vCPUs (AMD EPYC), summing to 1.7 min.", "r²SCAN+SOC single point with band energies (65 atoms, 3×3×3 k-mesh, bands at 10 k-points): 64 s on 16 vCPUs (AMD EPYC).", "Together these used 61 vCPU-minutes."]}}